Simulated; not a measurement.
{"formula": "MnAsO4", "space_group": "P2_1/c", "property": "refractive index and optical absorption", "method": {"name": "r²SCAN+U by independent particles, moved to HSE06's gap, without excitons, local fields, phonons or spin–orbit coupling", "program": "dft", "known_error": "We have no test on magnets, and in our tests on 54 other crystals with direct gaps over 1.2 eV, it missed the refractive index measured below the gap by 3% on average."}, "notes": ["The onsets share the error of HSE06's gap. In our tests on 44 magnetic insulators of 3d metals, HSE06 missed the measured gap, mostly an edge of absorption, by 0.7 eV on average, and was usually too wide.", "The remaining notes are on the crystal's structure and ground state.", "In our tests on oxides, the gap in r²SCAN with a U missed measured ones by 0.5 eV on average, and was about as often too wide as too narrow.", "r²SCAN+U can choose the wrong magnetic order, or give one to a crystal that really has none."], "caution": "Some of these results are doubtful; see the notes after them.", "values": {"refractive_index_at_long_wavelengths": 1.95, "electronic_permittivity": 3.81, "refractive_index_at_589_nm": 2.02, "refractive_index_at_589_nm_by_polarisation": {"at 48° from a": 1.98, "along b": 2.01, "at 15° from c": 2.07}, "birefringence_at_long_wavelengths": 0.087, "birefringence_at_589_nm": 0.093, "abbe_number": 16, "onset_of_direct_absorption_at_1_per_μm_eV": 3.01, "onset_above_band_gap_eV": 0.13, "onset_of_direct_absorption_at_10_per_μm_eV": 3.78, "direct_absorption_at_589_nm_per_μm": 0, "efficiency_of_an_ideal_solar_cell_0.5_μm_thick_by_direct_absorption_percent": 4.2}, "structure": {"cell": {"a": 4.806, "b": 8.964, "c": 7.993, "beta": 122.96}, "sites": [["Mn", "2a", 0, 0, 0], ["Mn", "2d", 0.5, 0, 0.5], ["As", "4e", 0.1825, 0.18, 0.7186], ["O", "4e", 0.1438, 0.1303, 0.2273], ["O", "4e", 0.1734, 0.6238, 0.9871], ["O", "4e", 0.2458, 0.1225, 0.9367], ["O", "4e", 0.4871, 0.6209, 0.7858]], "relaxed_in": "r²SCAN+U (U = 1.7 eV on Mn)", "starting_structure": "a measured one from the Crystallography Open Database"}, "ground_state": {"method": "r²SCAN+U", "program": "dft", "energy_above_hull_meV_per_atom": 0, "magnetic_order": "ferromagnetic"}, "notes_on_the_results": {"notes": ["Every transition is moved up by 1.48 eV, which makes the least direct gap 2.94 eV, as in HSE06. The band gap in HSE06 is 2.89 eV, and without phonons nothing is absorbed between the two.", "The transition across r²SCAN+U's least direct gap, at Γ, is forbidden or nearly so: its Kane energy 2|p|²/m is under 0.01 eV. The first transition at that point whose mean Kane energy is 1 eV or more lies 2.23 eV higher.", "Some polarisation reaches 1 per μm at 2.98 eV, and at 3.14 eV all of them do, a spread of 0.16 eV. The first polarisation lies at 54° from a and the last along b, 90° apart.", "Up to 10 eV, the mean ε₂, smoothed, has peaks of 1.9 at 4.7 eV and 3.7 at 7.0 eV.", "Sunlight (AM1.5G) offers 2.5 mA/cm² above the band gap of 2.89 eV, of which a film 500 nm thick on a mirror, with no reflection at its front, absorbs 1.8. With only the radiative loss of a perfect absorber with that gap, a film's efficiency would be 4.2%. That is as uncertain as the absorption near the edge.", "The shift exceeds the gap that it corrects, so the strength of the absorption near the edge is uncertain. Where that absorption is strong, the index is uncertain too, even at long wavelengths. In a magnet one shift for all transitions is crude, and those within an ion's own shell, which colour many such crystals, are missing."]}, "run_times": {"this_property": ["HSE06 single point with band energies (24 atoms, 24 k-points, bands at 3 k-points, spin-polarised): 83 s on 16 vCPUs (Intel Xeon).", "r²SCAN+U single point with independent-particle optics, 2 runs (24 atoms, 160 k-points, spin-polarised): 63 s (1 k-point for the optics, 51 empty bands) and 25 min (86 empty bands) on 16 vCPUs (AMD EPYC).", "Together these used 7.4 vCPU-hours."]}}